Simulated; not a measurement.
{"formula": "Na2BaGeTe4", "space_group": "I-42m", "property": "spin–orbit splittings at the band edges", "method": {"name": "r²SCAN with spin–orbit coupling", "program": "dft", "known_error": "In our tests on 11 semiconductors with no atom heavier than tellurium, r²SCAN's split-off energies were typically 5% under the measured ones (in Carrier and Wei, arXiv:cond-mat/0403409), while its gaps are usually too narrow, and its spin splittings have had only one test against measurement (Sakano et al., arXiv:1205.3005)."}, "notes": ["The bands, and so the gap, were made self-consistent with spin–orbit coupling, with no atom moved.", "Coordinates of k are in the reciprocal axes of the conventional cell."], "caution": "Some of these results are doubtful; see the notes after them.", "structure": {"cell": {"a": 7.841, "c": 8.383}, "sites": [["Na", "4c", 0, 0.5, 0], ["Ba", "2a", 0, 0, 0], ["Ge", "2b", 0, 0, 0.5], ["Te", "8i", 0.1958, 0.1958, 0.3272]], "relaxed_in": "r²SCAN+rVV10", "starting_structure": "a calculated one, made by putting other elements into a structure from the Materials Project or the Crystallography Open Database and relaxing it with the learned potential PET-OMat"}, "values": {"r²SCAN_gap_without_the_coupling_eV": 0.35, "r²SCAN_gap_with_the_coupling_eV": 0.39, "valence_top_at": "near k = (0.01, 0.01, 1)", "conduction_bottom_at": "zone-boundary point k = (0, 0, 1)", "valence_spin_splitting_meV": 5, "valence_spin_splitting_coefficient_α_eV_Å": 0.21, "conduction_spin_splitting_meV": 0, "conduction_spin_splitting_coefficient_α_eV_Å": "under 0.05"}, "ground_state": {"method": "r²SCAN+rVV10", "program": "dft", "energy_above_hull_meV_per_atom": 10, "magnetic_order": "none"}, "notes_on_the_results": {"notes": ["r²SCAN's gap with the coupling, 0.39 eV, is well under HSE06's with spin–orbit coupling, 0.75, which can make the spin splittings many times too large.", "Without the coupling, the valence edge at the zone-boundary point k = (0, 0, 1) has three levels within 537 meV. With it, the second pair of levels there lies 451 meV lower than the first, and the third 797 meV lower. The closest fit to one threefold level has a split-off energy of 435 meV. That doesn't count as a value, since levels so far apart may be unrelated, and fit by chance.", "Without the coupling, the conduction edge isn't a threefold level that lies clear of the other bands, so it gets no split-off energy.", "Spins at the valence edge: the band's two branches lie 4.8 meV apart. The edge lies 0.012 Å⁻¹ from the zone-boundary point k = (0, 0, 1), where time reversal makes them meet, and 1.5 meV higher than the band there. Near that point they part by 2αk, with a linear coefficient α of 0.21 eV Å across [0 0 1] and next to nothing along it. The spins turn the opposite way to k as k goes round the point, in Dresselhaus's pattern. Their component along any one axis makes up at most 50% of their squared length, with each direction of k weighted by its splitting squared. Rashba's pattern makes up 0% of the spins' squared length, with the same weights.", "Spins at the conduction edge: the band's two branches lie within 1 meV of each other. Near the zone-boundary point k = (0, 0, 1) they have no splitting that is linear in k, or one with a coefficient under 0.05 eV Å. The fit gives about 0.015, which is too small to be resolved here.", "The remaining notes are on the crystal's structure and ground state.", "In r²SCAN+rVV10, a gap as narrow as this crystal's is often half the real one, or less."]}, "run_times": {"this_property": ["r²SCAN single point, 2 runs (8 atoms): 10 s (32 k-points) and 33 s (192 k-points) on 4 vCPUs (Intel Xeon).", "r²SCAN single point with band energies, 2 runs (8 atoms, 5×5×5 k-mesh): 7 s (bands at 3 k-points) and 35 s (bands at 59 k-points) on 4 vCPUs.", "r²SCAN+SOC single point with band energies (8 atoms, 4×4×4 k-mesh, with a search for the band edges over many further k-points): 25 s on 16 vCPUs (Intel Xeon).", "Together these used 12 vCPU-minutes."]}}